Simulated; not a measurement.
{"formula": "NbV2Mo2", "space_group": "R-3m", "property": "plasma frequency and Fermi velocity", "method": {"name": "r²SCAN", "program": "The DFT code and BoltzTraP2 26.3.1", "known_error": "In our tests on 28 metals, its plasma frequencies missed the measured ones by 13% in the median and were mostly too high, most of all in the magnets Fe and FeSn, at 1.7 and 2.6 times the measured."}, "notes": ["BoltzTraP2 interpolated the bands from 6000 irreducible k-points. The sums over the Fermi surface are at 300 K, without spin–orbit coupling. The plasma frequency is Drude's, unscreened. All electrons are taken to have one mean free path λ, which isn't calculated. Correlations that make electrons heavier are left out."], "structure": {"cell": {"a": 4.348, "c": 13.849}, "sites": [["Nb", "3a", 0, 0, 0], ["V", "6c", 0, 0, 0.2038], ["Mo", "6c", 0, 0, 0.4043]], "relaxed_in": "r²SCAN", "starting_structure": "a calculated one from the Alexandria database"}, "values": {"plasma_frequency_eV": 5.27, "rms_fermi_velocity_1e5_m_per_s": 4.58, "resistivity_times_mean_free_path_1e-16_ohm_m2": 8.87, "lowest_plasma_frequency_eV": 5.22, "highest_plasma_frequency_eV": 5.37, "resistivity_times_mean_free_path_along_best_axis_1e-16_ohm_m2": 8.75, "resistivity_times_mean_free_path_along_worst_axis_1e-16_ohm_m2": 9.13}, "ground_state": {"method": "r²SCAN", "program": "dft", "energy_above_hull_meV_per_atom": 32, "magnetic_order": "none"}, "notes_on_the_results": {"notes": ["The plasma frequency is 5.22 eV in the ab plane and 5.37 along c, with a root mean square of 5.27. On their own k-mesh, these sums have 0.77 states per eV and atom at the Fermi level.", "The resistivity times λ is 8.75 × 10⁻¹⁶ Ω m² in the ab plane and 9.13 along c, with a harmonic mean of 8.87."]}, "run_times": {"this_property": ["r²SCAN single point with band energies, 6 runs (5 atoms, 675 k-points): from 9 s (bands at 146 k-points) to 16 s (bands at 320 k-points) on 4 vCPUs (AMD EPYC), summing to 81 s.", "r²SCAN single point with band energies, 5 runs (5 atoms, 675 k-points): from 7 s (bands at 786 k-points) to 14 s (bands at 2,000 k-points) on 16 vCPUs (AMD EPYC), summing to 55 s.", "BoltzTraP2, band interpolation and Boltzmann transport, 4 runs (5 atoms): from 7 s (5 bands, 146 irreducible k-points) to 35 s (6 bands, 2,000 irreducible k-points) on 4 vCPUs (AMD EPYC), summing to 62 s.", "BoltzTraP2, band interpolation and Boltzmann transport (5 atoms, 6 bands, 6,000 irreducible k-points): 3.5 min on 32 vCPUs (AMD EPYC).", "Together these used 2.3 vCPU-hours."]}}